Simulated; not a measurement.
{"formula": "ZrCo2Cu", "space_group": "P4/mmm", "property": "electric field gradients and quadrupole couplings", "method": {"name": "r²SCAN", "program": "dft", "known_error": "In our tests on 74 crystals, none a known magnet or with a U, 83 quadrupole couplings lay typically 10% from the measured ones, but small ones can be far off, and in four salts with nearly degenerate d orbitals Fe's Mössbauer splittings were mostly 1.6 to 3 times too large."}, "notes": ["The gradients are for atoms at rest. Vzz is the tensor's principal value of largest size. A coupling is the size of eQVzz/h, for the isotope's tabulated quadrupole moment Q (Stone, IAEA, INDC(NDS)-0833, 2021).", "The gradients are those of the magnetic state, whose order, uneven filling of the orbitals or slight distortion can give a site a gradient or an asymmetry that the structure's symmetry forbids. Where it makes a site's atoms differ, the largest is given. An NQR line leaves out the hyperfine field of that order, which would split it.", "The remaining notes are on the crystal's structure and ground state.", "r²SCAN puts the magnetic metals Cr, Fe and Co too low in energy beside many of their compounds, so one that has been made can seem unstable, most of all where that element is among its competing phases.", "r²SCAN can give a metal moments that are too large, or that the real one lacks, and can choose the wrong order."], "caution": "Some of these results are doubtful; see the notes after them.", "structure": {"cell": {"a": 3.847, "c": 3.528}, "sites": [["Zr", "1a", 0, 0, 0], ["Co", "2e", 0, 0.5, 0.5], ["Cu", "1c", 0.5, 0.5, 0]], "relaxed_in": "r²SCAN", "starting_structure": "a calculated one from the Alexandria database"}, "values": {"sites": {"Zr": {"Vzz_1e21_V_per_m2": 0.31, "asymmetry": 0.0, "isotope": "91Zr", "quadrupole_coupling_size_MHz": 1.33, "highest_NQR_line_MHz": 0.399}, "Co": {"Vzz_1e21_V_per_m2": 2.94, "asymmetry": 0.04, "isotope": "59Co", "quadrupole_coupling_size_MHz": 29.9, "highest_NQR_line_MHz": 6.41}, "Cu": {"Vzz_1e21_V_per_m2": -1.11, "asymmetry": 0.0, "Vzz_axis": "along c", "isotope": "63Cu", "quadrupole_coupling_size_MHz": 5.89, "highest_NQR_line_MHz": 2.95}}}, "ground_state": {"method": "r²SCAN", "program": "dft", "energy_above_hull_meV_per_atom": 194, "magnetic_order": "ferromagnetic"}, "notes_on_the_results": {"notes": ["By Löwdin's projections, Cu's d orbitals hold 9.65 electrons, and dxy + dx²−y² − (dxz + dyz)/2 − dz² is −0.02, with z along the axis of Vzz. These counts move charge from anions to cations, so they compare only between sites with like neighbours, and to about 0.03 electron. A positive imbalance makes Vzz more positive, but uneven p orbitals, which aren't counted, often outweigh it.", "At Zr and Co, a coarser mesh of k-points may change the gradient by up to a quarter, or by 0.04 × 10²¹ V/m² where it is small."]}, "run_times": {"this_property": ["r²SCAN single point with electric field gradients, 2 runs (4 atoms, spin-polarised): 63 s (7,200 k-points) and 1.9 min (18,900 k-points) on 16 vCPUs.", "r²SCAN single point (4 atoms, 4,056 k-points, spin-polarised): 2.3 min on 4 vCPUs (Intel Xeon).", "Together these used 56 vCPU-minutes."]}}